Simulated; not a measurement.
{"formula": "Y2Ag2In3", "space_group": "C2/m", "property": "orbital make-up of the electronic states", "method": {"name": "r²SCAN, with Löwdin's projections of the states", "program": "our DFT code", "known_error": "In our tests on 61 crystals, our DFT code and VASP agreed within 0.05 eV on a centre and 1 point on a share nine times in ten, but another choice of orbitals often changes a share by 10 to 60% of itself, and typically moves a centre by 0.1 eV, or by 0.3 for an early metal's d and 0.7 for a metal's p."}, "notes": ["Our DFT code projects the states on free atoms' orbitals, made orthogonal by Löwdin's method, and our own script averages over energy, so counts and shares are approximate.", "A shell's centre is the mean energy of the middle 80% of its filled states, over all its element's atoms, and its marks are the means around their 10% and 90% points. Its count includes its share of the bonds, so a formally empty shell has one too.", "Energies are from the Fermi level, and states are counted down to −12 eV, or −17 for Y 4d, In 5s and In 5p. A shell may have gaps between its marks, so its centre is a mean and needn't be a level. Weight in a distant band can pull a mark far out, and the centre too.", "Densities of states are of both spins, and are converged to about 5%, except beside narrow peaks and in dips. Those at the Fermi level are averaged over about 0.1 eV, so beside a steep edge they take in its tail.", "The rest of the states lies in shells that aren't named, such as most elements' outer s, or in no orbital, as between the atoms. Most metals' empty p shells aren't projected on, so their neighbours' counts and shares take in part of that weight.", "The d shell of Y is wide enough to take in part of the neighbours' states, so its weight in the filled states and at the Fermi level can be too high.", "These states are calculated without spin–orbit coupling, which would split In 5p."], "values": {"filled_shells": {"Y 4d": {"electrons_per_atom": 2.0, "centre_eV": -1.82, "lower_mark_eV": -5.9, "upper_mark_eV": -0.3}, "Ag 4d": {"electrons_per_atom": 9.7, "centre_eV": -5.41, "lower_mark_eV": -6.0, "upper_mark_eV": -4.7}, "In 5s": {"electrons_per_atom": 1.1, "centre_eV": -6.07, "lower_mark_eV": -8.3, "upper_mark_eV": -2.0}, "In 5p": {"electrons_per_atom": 2.4, "centre_eV": -2.77, "lower_mark_eV": -6.5, "upper_mark_eV": -0.5}}, "states_at_the_fermi_level_per_eV_per_atom": 0.39, "mean_states_per_eV_per_atom_in_ranges_from_the_fermi_level": {"−1.5 to 0 eV": 0.55, "−0.3 to 0 eV": 0.43, "0 to 0.3 eV": 0.42, "0 to 1.5 eV": 0.47}, "shares_at_the_fermi_level_percent": {"Y 4d": 53, "In 5p": 32, "Ag 4d": 4, "In 5s": 3, "the rest": 8}, "states_at_the_fermi_level_per_eV_per_atom_of_its_element": {"Y 4d": 0.73, "Ag 4d": 0.051, "In 5s": 0.029, "In 5p": 0.29}}, "structure": {"cell": {"a": 10.999, "b": 4.488, "c": 7.311, "beta": 114.57}, "sites": [["Y", "4i", 0.3536, 0, 0.215], ["Ag", "4i", 0.3503, 0, 0.7813], ["In", "2a", 0, 0, 0], ["In", "4i", 0.1111, 0, 0.4417]], "relaxed_in": "r²SCAN", "starting_structure": "a calculated one from the Alexandria database"}, "ground_state": {"method": "r²SCAN", "program": "our DFT code", "energy_above_hull_meV_per_atom": 72, "magnetic_order": "none"}, "notes_on_the_results": {"notes": ["Within 1.5 eV of the Fermi level the density of states, per eV and atom and averaged over about 0.1 eV, is highest (0.72) at −0.40 eV. Within 1.5 eV of the Fermi level it is lowest (0.37) at +1.40 eV."]}, "run_times": {"this_property": ["Our DFT code, r²SCAN single point with density of states (7 atoms, 486 k-points, 2,560-point k-mesh for the density of states): 27 s on 16 vCPUs (AMD EPYC)."]}}